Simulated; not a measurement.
{"material": "amorphous SiO₂/largely crystalline HfO₂ with an oxide layer of 75% Na and 25% Dy", "family": "dipole layers between amorphous silica and largely crystalline hafnia", "design": {"dopant": "Na", "codopant": "Dy", "share": 25}, "added_cations_1e14_per_cm2": {"Dy": 1.81, "Na": 5.44}, "method": "Learned potentials made this structure. NEP89 quenched the two films, and PET-MAD relaxed them, and then, with every mass set to 25 u, melted the middle of the stack at 5000 K, held it at 3200 K for 4.5 ps, cooled it to 1400 K in 9 ps and then to 100 K, and relaxed it. r²SCAN in our DFT code at 500 eV (PAW, Γ point, dipole correction) then relaxed it for up to 12 steps, towards 0.12 eV/Å. Atoms tagged 0 stayed where the potentials put them, and those tagged 2 moved as one body. The undoped stacks' and crystalline oxides' values were calculated beforehand in our DFT code, with the same PAW files. A threshold shift is the vacuum step of a blank, which is the same stack with a layer of HfO₂, less this stack's. The learned potential is poor for open 4f shells, so it melted Y in place of Dy, and only the DFT relaxation tells the two apart. There Dy is trivalent, with its 4f electrons held in the core, so their levels are left out of the gap.", "check_against_measurements": "This method missed its check: for six elements, differences between mean shifts were 0.32 V off, where 0.25 was allowed and predicting no change gives 0.44. That supports a large change's direction, and not its size. The other quantities are unchecked. Measured with Dy alone, in other stacks: about −0.25 V from a 1 nm cap, of which an unknown share reached the interface (Van Elshocht et al., Journal of Vacuum Science and Technology B 27, 209, 2009). No measured shift was compared for Na.", "limits": "There is no silicon channel, gate metal or fixed charge, and the layer was put at the interface by hand. The potentials have no explicit long-range electrostatics. PET-MAD's energies favour large dipoles more than r²SCAN's do, so it probably exaggerates differences between layers. The slab's free faces can set its gap. The melt's height is fixed by an assumed volume for each oxide, which the added thickness mostly repeats.", "note": "This is one small glass. Its step scatters from glass to glass by 0.6 to 1.2 V, depending on the layer, so only the mean of many is a prediction. A state's shares are as our DFT code divides it among the atoms, and another division would give other shares.", "caution": "Some of these results are doubtful; see the notes after them.", "zero_of_the_shifts": "The blank only adds HfO₂ to HfO₂, which should shift nothing, yet its vacuum step lies 0.26 ± 0.05 V from that of the stack with no layer, for an unknown cause. So the zero of these shifts is unsure by about that much, and those from the blank were mostly more negative than the measured ones.", "threshold_shift_of_all_cells_V": {"mean": -1.34, "standard_error": 0.082, "cells": 127, "mean_from_the_stack_with_no_layer": -1.087}, "r2SCAN": {"vacuum_step_hafnia_less_silica_eV": 0.402, "slab_gap_eV": 3.412, "highest_filled_state_shares": {"O": 0.94, "Si": 0.0, "Hf": 0.02, "Na": 0.02, "Dy": 0.02}, "lowest_empty_state_shares": {"O": 0.66, "Si": 0.3, "Hf": 0.0, "Na": 0.04, "Dy": 0.0}, "threshold_shift_V": -1.15, "largest_force_left_eV_per_angstrom": 0.101, "dopants": {"Dy": {"effective_coordination_number": 4.55, "oxygen_bond_angstrom": 2.194, "share_of_its_oxygens_on_Si": 0.38, "share_of_its_oxygens_on_Hf": 0.62}, "Na": {"effective_coordination_number": 3.75, "oxygen_bond_angstrom": 2.375, "share_of_its_oxygens_on_Si": 0.53, "share_of_its_oxygens_on_Hf": 0.47}}, "Si_O_Si_bridges": 44, "oxygens_on_one_Si": 7, "O_O_bonds": 0}, "structure_from_the_learned_potentials": {"cell_angstrom": [10.5, 10.5, 28.0], "elements": "O Si Si O Si Si O O O O O O O O Si Si O Si O O Si O Si O O O O O O O O O Si Si Si Si O Si O O O O O O O O O Si Si Si O O Si O Si Si Si O O Si O Si O O O O O O O O Si O O O O Hf O Hf Hf O O Hf O O Hf O O O O O O O O O Hf O O O O Hf Hf O Hf Hf Hf O O Hf O Hf O O Hf Hf Hf O Hf O Hf Hf O Hf O O O O O O O O O O O O Hf O O Hf O O Hf Hf O O O Na Dy Na O O Na O Na O O Na Na Dy", "tags": "00111101010010011110101010000111100000111001111110000100010111100000100121211221211121122222111212121221122221222221121211111112212111122221121211111111111111", "positions_angstrom": [[3.792, 8.636, 7.489], [7.759, 6.128, 5.756], [8.877, 0.914, 8.669], [5.003, 9.53, 12.136], [10.299, 8.808, 8.593], [1.788, 9.74, 10.91], [2.529, 9.743, 5.56], [4.015, 5.311, 9.667], [0.84, 8.974, 7.363], [9.664, 7.345, 8.828], [9.82, 1.981, 7.892], [0.315, 0.647, 5.872], [0.504, 9.236, 9.975], [5.934, 2.507, 5.466], [5.158, 8.145, 8.23], [5.241, 0.659, 11.926], [8.178, 3.598, 11.657], [3.134, 1.222, 8.928], [6.866, 3.611, 13.927], [5.305, 6.587, 7.848], [3.134, 2.876, 11.466], [7.894, 6.068, 7.367], [4.813, 5.368, 11.081], [7.062, 10.428, 5.42], [6.632, 3.115, 9.449], [6.581, 5.103, 5.308], [7.075, 1.338, 7.618], [5.059, 8.904, 5.182], [7.426, 7.683, 5.347], [5.044, 8.394, 9.805], [2.716, 8.439, 11.318], [5.891, 0.85, 10.408], [7.477, 4.2, 10.357], [0.003, 4.905, 5.895], [1.467, 10.311, 6.645], [2.9, 5.617, 5.689], [6.392, 8.9, 7.488], [5.436, 4.038, 5.773], [4.272, 4.049, 11.818], [4.603, 6.798, 11.848], [8.695, 1.144, 10.179], [0.161, 3.307, 5.742], [8.515, 2.015, 5.569], [6.405, 5.326, 10.788], [1.135, 10.487, 12.126], [3.892, 1.517, 12.039], [3.013, 2.583, 9.806], [8.394, 3.87, 13.288], [6.008, 1.692, 9.005], [7.073, 1.446, 5.999], [10.377, 5.223, 7.494], [4.625, 1.343, 8.197], [3.629, 8.592, 5.853], [8.69, 4.899, 9.53], [6.535, 8.962, 5.849], [9.963, 1.967, 6.272], [4.356, 5.309, 8.113], [6.159, 1.096, 13.216], [9.2, 5.596, 5.174], [6.21, 2.212, 14.493], [2.888, 10.498, 9.948], [4.326, 8.301, 11.266], [9.104, 9.886, 8.213], [1.372, 5.433, 5.221], [4.016, 4.548, 5.102], [2.956, 5.472, 7.314], [5.168, 4.098, 7.388], [2.117, 0.875, 7.718], [1.752, 3.213, 12.088], [3.246, 7.139, 5.281], [9.157, 5.873, 8.347], [9.396, 2.668, 13.676], [4.253, 7.401, 22.898], [0.909, 1.694, 15.611], [0.756, 10.215, 22.853], [6.134, 10.348, 18.813], [4.255, 9.334, 19.238], [0.755, 3.595, 21.363], [4.256, 8.847, 21.376], [9.342, 1.26, 17.181], [6.008, 5.01, 20.882], [2.475, 5.197, 18.706], [5.799, 6.594, 17.218], [6.144, 3.944, 17.123], [4.255, 3.594, 21.365], [0.831, 7.874, 15.31], [7.302, 1.602, 15.546], [6.007, 10.26, 20.892], [0.754, 4.96, 22.838], [7.753, 10.214, 22.853], [7.757, 4.961, 22.838], [2.506, 5.009, 20.882], [7.702, 3.807, 19.23], [7.769, 6.3, 18.848], [2.358, 10.359, 18.792], [7.753, 2.157, 22.894], [9.51, 6.546, 16.978], [7.753, 7.401, 22.897], [9.104, 9.526, 13.934], [6.004, 6.256, 22.468], [7.731, 7.754, 17.381], [4.253, 2.155, 22.896], [0.755, 8.848, 21.378], [0.78, 2.484, 17.423], [7.683, 2.493, 17.627], [2.506, 2.48, 21.081], [9.505, 7.734, 21.087], [7.755, 8.848, 21.377], [9.504, 10.26, 20.897], [5.992, 5.219, 18.747], [6.004, 7.734, 21.085], [2.504, 10.261, 20.894], [9.504, 6.255, 22.468], [9.503, 1.013, 22.477], [2.505, 6.256, 22.468], [9.495, 3.716, 17.275], [9.542, 5.203, 18.65], [0.755, 2.157, 22.893], [9.488, 10.381, 18.729], [6.004, 1.009, 22.475], [5.974, 9.118, 17.245], [0.81, 7.77, 17.272], [0.722, 9.053, 19.182], [2.936, 1.429, 17.744], [0.805, 3.842, 19.206], [5.686, 1.519, 17.854], [7.801, 1.06, 19.076], [9.504, 2.482, 21.083], [4.259, 10.213, 22.85], [0.749, 6.332, 18.826], [4.256, 4.96, 22.839], [2.42, 3.873, 17.085], [7.481, 7.586, 15.423], [0.685, 1.064, 18.882], [4.23, 7.795, 17.733], [9.506, 5.009, 20.881], [6.003, 2.481, 21.082], [7.754, 3.596, 21.364], [2.506, 7.735, 21.086], [4.266, 3.862, 19.072], [4.265, 2.813, 17.16], [2.505, 1.011, 22.476], [7.757, 9.039, 19.209], [0.755, 7.401, 22.897], [2.546, 9.106, 17.257], [1.17, 3.421, 14.174], [9.394, 7.386, 14.557], [6.505, 5.49, 15.289], [8.861, 5.352, 13.658], [9.451, 9.071, 17.185], [6.73, 9.545, 14.659], [2.664, 6.608, 17.192], [9.378, 10.031, 11.768], [4.234, 6.446, 19.204], [4.778, 2.455, 15.19], [1.735, 9.727, 14.277], [10.329, 2.35, 11.466], [9.456, 0.896, 14.998]]}, "structure_after_r2SCAN": {"cell_angstrom": [10.5, 10.5, 28.0], "elements": "O Si Si O Si Si O O O O O O O O Si Si O Si O O Si O Si O O O O O O O O O Si Si Si Si O Si O O O O O O O O O Si Si Si O O Si O Si Si Si O O Si O Si O O O O O O O O Si O O O O Hf O Hf Hf O O Hf O O Hf O O O O O O O O O Hf O O O O Hf Hf O Hf Hf Hf O O Hf O Hf O O Hf Hf Hf O Hf O Hf Hf O Hf O O O O O O O O O O O O Hf O O Hf O O Hf Hf O O O Na Dy Na O O Na O Na O O Na Na Dy", "tags": "00111101010010011110101010000111100000111001111110000100010111100000100121211221211121122222111212121221122221222221121211111112212111122221121211111111111111", "positions_angstrom": [[3.792, 8.636, 7.489], [7.759, 6.128, 5.756], [8.901, 0.892, 8.667], [4.958, 9.44, 12.092], [10.292, 8.806, 8.581], [1.784, 9.691, 10.908], [2.529, 9.743, 5.56], [4.033, 5.278, 9.664], [0.84, 8.974, 7.363], [9.654, 7.348, 8.815], [9.82, 1.981, 7.892], [0.315, 0.647, 5.872], [0.49, 9.235, 9.957], [5.934, 2.507, 5.466], [5.158, 8.145, 8.23], [5.288, 0.535, 11.831], [8.198, 3.433, 11.559], [3.138, 1.197, 8.936], [6.92, 3.362, 13.833], [5.305, 6.587, 7.848], [3.184, 2.803, 11.481], [7.894, 6.068, 7.367], [4.835, 5.308, 11.078], [7.062, 10.428, 5.42], [6.613, 3.083, 9.432], [6.581, 5.103, 5.308], [7.075, 1.338, 7.618], [5.059, 8.904, 5.182], [7.426, 7.683, 5.347], [5.045, 8.343, 9.8], [2.683, 8.351, 11.237], [5.939, 0.712, 10.313], [7.488, 4.145, 10.339], [0.003, 4.905, 5.895], [1.467, 10.311, 6.645], [2.9, 5.617, 5.689], [6.392, 8.9, 7.488], [5.436, 4.038, 5.773], [4.318, 3.982, 11.802], [4.591, 6.732, 11.834], [8.722, 1.085, 10.174], [0.161, 3.307, 5.742], [8.515, 2.015, 5.569], [6.43, 5.276, 10.798], [1.139, 10.418, 12.135], [3.98, 1.445, 11.96], [3.012, 2.552, 9.812], [8.441, 3.642, 13.19], [6.017, 1.653, 8.99], [7.073, 1.446, 5.999], [10.377, 5.223, 7.494], [4.625, 1.343, 8.197], [3.629, 8.592, 5.853], [8.677, 4.887, 9.509], [6.535, 8.962, 5.849], [9.963, 1.967, 6.272], [4.356, 5.309, 8.113], [6.303, 0.909, 13.029], [9.2, 5.596, 5.174], [6.267, 1.944, 14.343], [2.876, 10.455, 9.932], [4.292, 8.218, 11.241], [9.1, 9.875, 8.165], [1.372, 5.433, 5.221], [4.016, 4.548, 5.102], [2.956, 5.472, 7.314], [5.168, 4.098, 7.388], [2.117, 0.875, 7.718], [1.818, 3.123, 12.135], [3.246, 7.139, 5.281], [9.157, 5.873, 8.347], [9.444, 2.44, 13.552], [4.231, 6.848, 22.646], [0.961, 1.182, 15.409], [0.734, 9.663, 22.601], [6.106, 9.836, 18.568], [4.232, 8.798, 18.989], [0.733, 3.043, 21.111], [4.234, 8.294, 21.124], [9.36, 0.761, 16.955], [5.985, 4.458, 20.629], [2.459, 4.681, 18.462], [5.794, 6.113, 17.005], [6.133, 3.457, 16.904], [4.232, 3.042, 21.113], [0.838, 7.487, 15.102], [7.338, 1.263, 15.36], [5.985, 9.708, 20.639], [0.732, 4.408, 22.586], [7.731, 9.662, 22.6], [7.735, 4.409, 22.586], [2.483, 4.457, 20.63], [7.693, 3.29, 18.991], [7.756, 5.774, 18.618], [2.348, 9.831, 18.552], [7.73, 1.604, 22.642], [9.495, 6.057, 16.756], [7.73, 6.849, 22.645], [9.028, 9.242, 13.732], [5.982, 5.704, 22.216], [7.726, 7.246, 17.164], [4.231, 1.602, 22.644], [0.733, 8.296, 21.126], [0.782, 1.95, 17.245], [7.68, 1.989, 17.412], [2.484, 1.928, 20.829], [9.483, 7.182, 20.834], [7.733, 8.296, 21.125], [9.482, 9.708, 20.644], [5.98, 4.713, 18.517], [5.982, 7.181, 20.833], [2.482, 9.709, 20.642], [9.482, 5.703, 22.216], [9.481, 0.461, 22.225], [2.482, 5.704, 22.216], [9.497, 3.209, 17.033], [9.522, 4.686, 18.408], [0.733, 1.605, 22.641], [9.468, 9.852, 18.479], [5.982, 0.457, 22.223], [5.936, 8.646, 16.984], [0.794, 7.259, 17.047], [0.713, 8.51, 18.907], [2.916, 0.938, 17.555], [0.803, 3.299, 18.957], [5.668, 1.009, 17.609], [7.785, 0.528, 18.821], [9.482, 1.929, 20.83], [4.237, 9.66, 22.598], [0.736, 5.792, 18.591], [4.234, 4.408, 22.586], [2.404, 3.374, 16.824], [7.448, 7.19, 15.211], [0.669, 0.514, 18.67], [4.208, 7.288, 17.49], [9.484, 4.457, 20.629], [5.981, 1.929, 20.83], [7.732, 3.044, 21.112], [2.483, 7.183, 20.834], [4.246, 3.336, 18.825], [4.253, 2.316, 16.953], [2.483, 0.459, 22.224], [7.725, 8.513, 18.95], [0.733, 6.849, 22.645], [2.547, 8.63, 16.981], [1.274, 3.17, 14.261], [9.376, 7.139, 14.345], [6.427, 5.162, 15.076], [8.902, 5.128, 13.491], [9.421, 8.566, 16.923], [6.717, 9.234, 14.644], [2.636, 6.108, 16.947], [9.334, 9.879, 11.657], [4.201, 5.925, 18.952], [4.794, 2.079, 14.961], [1.813, 9.58, 14.479], [10.452, 2.176, 11.486], [9.469, 0.592, 14.754]]}, "notes_on_the_results": {"known_limit": "Where our DFT code holds a lanthanide's 4f shell in the core, it uses pslibrary's PAW files with an added f projector. That projector was set by agreement with VASP, so a repeat in VASP isn't wholly independent. "}, "run_times": ["melt and quench of 2 cells with the learned potential PET-MAD, 64 runs (158 atoms): 2,603 to 5,170 s each on 4 vCPUs (AMD EPYC, Intel Xeon).", "r²SCAN relaxation in our DFT code, 127 runs (158 atoms): 119 to 779 s each on 16 vCPUs (AMD EPYC, Intel Xeon).", "HSE06 single point in our DFT code, 4 runs (158 atoms): 431 to 1,361 s each on 16 vCPUs (AMD EPYC, Intel Xeon)."]}